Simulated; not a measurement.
{"formula": "Sr2ZnSbAs", "space_group": "Cmc2_1", "property": "dielectric response", "method": {"name": "r²SCAN perturbation theory for the field, and r²SCAN+rVV10 finite displacements for the vibrations, at 0 K", "program": "dft", "known_error": "In our tests against measurements, in r²SCAN, electronic permittivities of main-group and closed-shell compounds were typically 4% too high (65 crystals), and static ones under 20 were 4% off (85, mostly measured at room temperature)."}, "notes": ["In our tests on crystals that have gaps under 1.5 eV and no Pb or Bi, the electronic permittivity was up to 40% off.", "The indices and the reflectance, at normal incidence, hold well below the gap and above the vibrations, and the polarisability is by Clausius and Mossotti's relation. A single permittivity is a mean over directions, and the single index and the reflectance follow from the mean electronic permittivity. The principal indices are listed lowest first, and the birefringence is their spread.", "Tensors have x along a and y in the plane of a and b, and a Born tensor is that of the atom at its site's listed position, with a row for each direction of the field. An element's sites are numbered in the structure's order.", "The listed frequencies are harmonic, at Γ and transverse, with each degenerate set given once. Stability away from Γ wasn't calculated.", "The static permittivity is for a cell that keeps its shape, so it leaves out any part from a piezoelectric strain.", "The values leave out spin–orbit coupling."], "caution": "Some of these results are doubtful; see the notes after them.", "structure": {"cell": {"a": 4.46, "b": 16.571, "c": 7.904}, "sites": [["Sr", "4a", 0, 0.0339, 0], ["Sr", "4a", 0, 0.2193, 0.3568], ["Zn", "4a", 0, 0.409, 0.1536], ["Sb", "4a", 0, 0.429, 0.7935], ["As", "4a", 0, 0.1625, 0.728]], "relaxed_in": "r²SCAN+rVV10", "starting_structure": "a calculated one from the Open Quantum Materials Database"}, "values": {"static_permittivity": 16.8, "electronic_permittivity": 10.1, "ionic_permittivity": 6.7, "refractive_index": 3.18, "principal_refractive_indices": [3.159, 3.194, 3.197], "birefringence": 0.038, "reflectance_below_the_gap": 0.272, "electronic_polarisability_Å3_per_formula_unit": 26.2, "static_permittivity_tensor": [[16.1, 0, 0], [0, 17.1, 0], [0, 0, 17.3]], "electronic_permittivity_tensor": [[10.2, 0, 0], [0, 9.98, 0], [0, 0, 10.2]], "born_charges_e": [{"site": "Sr1", "mean": 1.93, "tensor": [[2.13, 0, 0], [0, 1.14, -0.09], [0, -0.05, 2.51]]}, {"site": "Sr2", "mean": 2.44, "tensor": [[2.15, 0, 0], [0, 3.37, -0.62], [0, -0.53, 1.79]]}, {"site": "Zn", "mean": 1.85, "tensor": [[2.29, 0, 0], [0, 1.39, -0.07], [0, 0.34, 1.86]]}, {"site": "Sb", "mean": -3.01, "tensor": [[-2.87, 0, 0], [0, -2.79, 0.52], [0, 0.03, -3.38]]}, {"site": "As", "mean": -3.2, "tensor": [[-3.71, 0, 0], [0, -3.11, -0.26], [0, 0.02, -2.78]]}], "infrared_active_frequencies_cm-1": [54, 74, 75, 86, 89, 93, 98, 103, 110, 120, 123, 131, 133, 145, 148, 153, 161, 161, 166, 169, 177, 182], "permittivity_that_each_adds": [0.29, 0.18, 0.07, 0.27, 0.0, 0.01, 0.15, 0.0, 0.03, 1.13, 0.23, 0.01, 0.01, 0.53, 0.69, 1.22, 0.57, 0.3, 0.75, 0.0, 0.18, 0.08], "other_optical_frequencies_cm-1": [71, 96, 121, 125, 165], "highest_polar_longitudinal_frequency_cm-1": 199}, "ground_state": {"method": "r²SCAN+rVV10", "program": "dft", "energy_above_hull_meV_per_atom": 23, "magnetic_order": "none"}, "notes_on_the_results": {"notes": ["The least direct gap is only 0.48 eV in r²SCAN+rVV10, whose gaps are usually too narrow, so the electronic permittivity and the figures that grow with it may be too large. In our tests r²SCAN's ε∞ was 7% above measurement in GaAs, but 29% in Cu₂O, whose band edge has d states.", "Of the 6.70 that the ions add to the mean permittivity, 1.22 comes from the vibration at 153 cm⁻¹ (kinetic energy 55% Sr and 37% Sb), 1.13 from that at 120 cm⁻¹ (51% Sb and 48% Sr) and 0.75 from that at 166 cm⁻¹ (47% As, 39% Zn and 13% Sr). The lowest vibration that adds 0.1 or more is at 54 cm⁻¹ (46% Sr, 40% Sb and 11% As), and adds 0.29. The polar vibrations' mean frequency, weighted by what each adds and taken over inverse squares, is 119 cm⁻¹.", "The lowest optical vibration's kinetic energy is 46% Sr, 40% Sb and 11% As, and the highest one's 50% As, 25% Sr and 24% Zn.", "The remaining notes are on the crystal's structure and ground state.", "In r²SCAN+rVV10, a gap as narrow as this crystal's is often half the real one, or less."]}, "run_times": {"this_property": ["r²SCAN+rVV10 finite-difference Γ-point phonons with their ground state (10 atoms, 160 k-points): 6.2 min on 16 vCPUs (Intel Xeon).", "r²SCAN DFPT permittivity and Born charges with their ground state (10 atoms, 160 k-points, further k-points of its own for the field's response): 45 s on 16 vCPUs (AMD EPYC).", "Together these used 1.9 vCPU-hours."]}}